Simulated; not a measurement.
{"formula": "BaGeO3", "space_group": "P-1", "property": "elastic stiffness", "method": {"name": "r²SCAN, from the stresses under strains of about 1% with the atoms relaxed, at 0 K", "program": "dft", "known_error": "In our tests of r²SCAN on semiconductors and insulators without moments, the bulk modulus was typically 6% from the measured one (167 crystals), and the shear modulus 4%, mostly too high (57)."}, "notes": ["The constants are the independent ones, in Voigt's notation, with x along a and y in the plane of a and b.", "The first three moduli are a polycrystal's, as Hill's means of Reuss's and Voigt's bounds, and they give the sound speeds and the Debye temperature. The hydrostatic bulk modulus is a single crystal's, in the limit of zero pressure. The minimum conductivity is Cahill's estimate of what vibrations alone would carry in the same solid fully disordered, at high temperature, and isn't the crystal's.", "An elastically stable crystal can still have unstable vibrations.", "The remaining notes are on the crystal's structure and ground state.", "The gap in r²SCAN is typically 20 to 30% too narrow, by our tests."], "caution": "The crystal's structure or ground state is in some doubt; see the notes after the results.", "values": {"bulk_modulus_GPa": 50.4, "shear_modulus_GPa": 19.9, "young_modulus_GPa": 52.8, "poisson_ratio": 0.33, "elastically_stable": true, "elastic_constants_GPa": {"C11": 104, "C12": 29.8, "C13": 38.4, "C22": 85.6, "C23": 37.4, "C33": 79.8, "C44": 21.5, "C55": 15.6, "C66": 18.5, "C14": -3.9, "C15": 9.4, "C16": -3.4, "C24": 1.8, "C25": -0.3, "C26": -11.6, "C34": 11.1, "C35": 10.7, "C36": -2.9, "C45": 0.6, "C46": -2.7, "C56": 1.7}, "density_g_per_cm3": 4.71, "hydrostatic_bulk_modulus_GPa": 47.4, "bulk_modulus_bounds_GPa": [47.4, 53.4], "shear_modulus_bounds_GPa": [17.9, 22.0], "universal_anisotropy_index": 1.3, "bulk_over_shear_modulus": 2.53, "young_moduli_along_x_y_z_GPa": [77.5, 58.7, 45.9], "linear_compressibilities_along_x_y_z_per_TPa": [5.46, 7.05, 8.56], "longitudinal_sound_speed_km_per_s": 4.04, "transverse_sound_speed_km_per_s": 2.06, "mean_sound_speed_km_per_s": 2.31, "debye_temperature_K": 261, "minimum_lattice_thermal_conductivity_W_per_m_K": 0.66}, "measured": ["Measured on BaGeO3 (hexagonal): density 4.73 g/cm³."], "structure": {"cell": {"a": 7.509, "b": 8.056, "c": 9.485, "alpha": 106.51, "beta": 93.73, "gamma": 95.13}, "sites": [["Ba", "2i", 0.0507, 0.2577, 0.4928], ["Ba", "2i", 0.2054, 0.9403, 0.1242], ["Ba", "2i", 0.3171, 0.4816, 0.2195], ["Ge", "2i", 0.2101, 0.5582, 0.8301], ["Ge", "2i", 0.2422, 0.1508, 0.8021], ["Ge", "2i", 0.4329, 0.8036, 0.6527], ["O", "2i", 0.0195, 0.55, 0.7151], ["O", "2i", 0.0485, 0.06, 0.6847], ["O", "2i", 0.1987, 0.1694, 0.9821], ["O", "2i", 0.2101, 0.6141, 0.0182], ["O", "2i", 0.2941, 0.7124, 0.4941], ["O", "2i", 0.311, 0.3559, 0.7675], ["O", "2i", 0.3388, 0.2157, 0.3487], ["O", "2i", 0.3807, 0.7112, 0.8004], ["O", "2i", 0.4297, 0.0336, 0.7457]], "relaxed_in": "r²SCAN", "starting_structure": "a calculated one from the Alexandria database"}, "ground_state": {"method": "r²SCAN", "program": "dft", "energy_above_hull_meV_per_atom": 51, "magnetic_order": "none"}, "notes_on_the_results": {"notes": ["The remaining notes are on the crystal's structure and ground state.", "The crystal lies 51 meV per atom above another structure of this formula, one from OQMD in space group C2/c.", "Another structure of this formula, one from the Materials Project in space group P2_12_12_1, lies 37 meV per atom below the crystal."]}, "run_times": {"this_property": ["r²SCAN relaxation in a fixed cell for the elastic constants, 13 runs (30 atoms, 36 k-points): from 17 s (5 steps) to 70 s (7 steps) on 16 vCPUs, summing to 7.5 min."]}}